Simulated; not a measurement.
{"subject": "a clean grain boundary", "material": "Au (fcc)", "boundary": "Σ35 (513)[11-2] symmetric tilt boundary", "method": "Plane-wave PAW DFT in our DFT code, at 0 K, without vibrations or spin–orbit coupling. The cell is a periodic bicrystal of 40 atoms, with two equivalent boundaries about 14 Å apart. r²SCAN relaxed its atoms (to 0.01 eV/Å, from a shaken start in place of the program's test for saddles) and its third vector, with the other two held at r²SCAN's bulk lattice. The boundary's energy is the bicrystal's excess over the perfect crystal, on the same k-points in the plane. The work of separation is the energy to part one boundary into two faces in the same repeat, so it has no plastic work and no larger reconstruction. The faces are as the cut leaves them, and may keep part of the boundary. r²SCAN relaxed the faces on a coarser mesh, and their energy is on the bicrystal's. The values in PBEsol and RPBE are single points on r²SCAN's structures, scaled evenly to each method's own bulk volume. The bicrystal's mesh has 168 k-points, a Gaussian smearing of 0.15 eV is extrapolated to none, and the smooth cutoff's middle is 450 eV in r²SCAN, 450 eV in PBEsol and 450 eV in RPBE. The search for lower electronic states was on for these energies.", "search": "Potentials only proposed the structures. 2,878 trials, many with annealing, varied the grains' slide and the boundary's number of atoms, in repeats of up to 3 coincidence cells. Most ran on the learned potential NEP89, and the learned potential PET-MAD ranked the best. The first two searches, which were independent, ended on the same energy. r²SCAN relaxed 7 candidates, and this is the lowest that ended soundly, or the simplest within 0.003 J/m² plus 0.7% of it. The cut is the weakest that the potential found among 16 flat and wavy ones.", "lab_check": "This sort missed its lab check, of clean boundaries in metals. The median of three of our higher-energy boundaries stood for a polycrystal. The energies were measured hot, and ours are at 0 K. Works of separation are unchecked.", "our_tests": "These are of samples from all our crystals. Of 62 boundaries searched again, about three times as long and from other seeds, 4 fell by 3 to 5% in energy and no other by over 1%. In 30, grains 1.7 times as thick changed the energy by 1.3% on average (at most 6.5%), and the excess volume by 0.03 Å (10% of its mean). Relaxing 13 again, with no symmetry and the program's own tolerances and test for saddles, left 12 within 0.5%, while one grain of the other transformed. On six, VASP's r²SCAN was within 3% of our DFT code's in the work of separation, and in the energy within 4%, or 0.003 J/m² for a twin of 0.02.", "geometry": {"relation": "The upper grain is the lower one turned by 180° about the boundary's normal.", "disorientation_deg": 34.0, "lower_grain's_directions": {"x": "[11-2]", "y": "[-5 13 4]"}, "r²SCAN_lattice_constants_A": [4.124, 4.124, 4.124], "in_series": ["symmetric tilt about [11-2], at 122.9° (the tilt angle, which is 0° on (1-10))"]}, "boundary_energy_J_m2": {"r²SCAN": 0.399, "PBEsol": 0.531, "RPBE": 0.32}, "work_of_separation_J_m2": {"r²SCAN": 1.77, "PBEsol": 1.97, "RPBE": 1.03}, "agreement": "The methods agree on the sign of the boundary's energy, and span 53% of r²SCAN's value. The methods agree on the sign of the work of separation, and span 53% of r²SCAN's value.", "r²SCAN_plain_faces": {"about": "r²SCAN relaxed the perfect crystal's slab, 14 Å thick or more and in its smallest repeat, at the flat cut on this plane that the potential found weakest. Where the grains' planes differ, it's the mean of their two slabs. The work to those faces is the work of that cleaving less the boundary's energy.", "work_of_cleaving_the_perfect_crystal_J_m2": 2.18, "work_of_separation_to_those_faces_J_m2": 1.78}, "r²SCAN_form": {"about": "A bond joins atoms within 3.52 Å. An atom is disturbed if its nearest shells, of twelve or more atoms, lie, as a root mean square, over a tenth of the shortest bond from their places in either grain. A hole's radius is the distance from its middle to the nearest nucleus. Counts are for one boundary.", "excess_volume_A3_per_A2": 0.32, "repeat_in_coincidence_cells": 1, "repeat's_area_A2": 25.2, "the_boundary's_plane_is": "no mirror or glide plane", "disturbed_atoms_per_nm2": 31.8, "net_bonds_missing_per_nm2": 19.9, "bonds_cut_in_separation_per_nm2": 31.8, "shortest_distances_A": {"bicrystal": {"Au–Au": 2.72}, "bulk": {"Au–Au": 2.92}}, "roomiest_hole's_radius_A": {"bicrystal": 2.27, "bulk": 2.06}}, "r²SCAN_sites": {"about": "The 10 most disturbed of the boundary's unlike sites, and then the bulk's.", "columns": ["element", "height_over_the_boundary_A", "in_each_repeat", "bonds", "shortest_bond_A", "mean_bond_A", "voronoi_volume_A3", "bader_charge_e"], "rows": [["Au", -0.09, 1, 10, 2.78, 2.87, 18.3, -0.03], ["Au", -0.37, 1, 11, 2.89, 3.03, 20.7, 0.02], ["Au", 1.23, 1, 11, 2.72, 2.89, 17.7, -0.02], ["Au", -1.46, 1, 11, 2.72, 2.88, 17.4, -0.01], ["Au", 1.76, 1, 10, 2.78, 2.9, 19.1, -0.01], ["Au", -1.92, 1, 11, 2.81, 2.95, 19.1, 0.01], ["Au", 2.48, 1, 11, 2.79, 2.9, 18.0, 0.0], ["Au", 3.16, 1, 11, 2.82, 2.91, 18.3, 0.0], ["Au", -2.78, 1, 12, 2.79, 2.92, 17.5, 0.0], ["Au", -3.39, 1, 12, 2.84, 2.94, 17.9, 0.01], ["Au", "bulk", null, 12, 2.92, 2.92, 17.5, 0.0]]}, "r²SCAN_other_forms": [{"repeat_in_coincidence_cells": 2, "boundary_energy_J_m2": 0.431, "excess_volume_A3_per_A2": 0.35}], "r²SCAN_structure": {"about": "The relaxed bicrystal, in Cartesian Å. One boundary lies at z = 14.27, and the other at about 0.", "cell": [[5.051, 0.0, 0.0], [-0.842, 4.981, 0.0], [0.0, 0.0, 28.538]], "atoms": ["Au 2.78 0.97 1.23", "Au -0.58 4.81 1.76", "Au 1.86 3.43 2.48", "Au 4.42 2.27 3.16", "Au 1.87 0.94 3.91", "Au 3.56 4.67 4.56", "Au 1.04 3.38 5.28", "Au 3.57 2.10 5.96", "Au 1.04 0.82 6.67", "Au 2.73 4.51 7.34", "Au 0.20 3.23 8.06", "Au 2.74 1.96 8.74", "Au 0.21 0.66 9.46", "Au 1.92 4.38 10.11", "Au 4.41 3.10 10.88", "Au 1.94 1.80 11.49", "Au 4.41 0.60 12.35", "Au 1.13 4.18 12.80", "Au 3.74 3.12 13.90", "Au 1.26 1.58 14.18", "Au 1.43 4.01 15.50", "Au 4.79 0.17 16.03", "Au 2.35 1.55 16.75", "Au -0.22 2.71 17.43", "Au 2.34 4.04 18.18", "Au 0.65 0.31 18.83", "Au 3.17 1.60 19.54", "Au 0.64 2.89 20.23", "Au 3.17 4.16 20.94", "Au 1.48 0.47 21.61", "Au 4.01 1.75 22.33", "Au 1.47 3.02 23.01", "Au 4.00 4.32 23.73", "Au 2.29 0.61 24.38", "Au -0.20 1.89 25.15", "Au 2.27 3.18 25.76", "Au -0.20 4.38 26.61", "Au 3.08 0.80 27.07", "Au 0.47 1.86 28.17", "Au 2.95 3.40 28.45"]}, "run_times": ["search for the boundary's low forms, on the learned potential NEP89 (in LAMMPS) and the learned potential PET-MAD, 2 runs: 691 to 763 s each on 16 vCPUs (Intel Xeon).", "r²SCAN relaxation of the bulk, in our DFT code (1 atoms): 11 s on 16 vCPUs (AMD EPYC).", "r²SCAN relaxation of one form of the boundary, with single points of it and of the perfect crystal, in our DFT code, 7 runs (36 to 74 atoms): 240 to 467 s each on 16 vCPUs (AMD EPYC 9755, Intel Xeon 6975P-C, Intel Xeon Platinum 8488C).", "r²SCAN single points of the bicrystal and the perfect crystal, in our DFT code, 2 runs (40 to 74 atoms): 497 to 1,172 s each on 16 vCPUs (Intel Xeon).", "search for the weakest cut, on the learned potential PET-MAD (40 atoms): 44 s on 16 vCPUs (AMD EPYC).", "r²SCAN relaxation and single point of the cleaved cell, in our DFT code (40 atoms): 948 s on 16 vCPUs (Intel Xeon).", "PBEsol relaxation of the bulk, in our DFT code (1 atoms): 11 s on 16 vCPUs (AMD EPYC).", "PBEsol single points of the bicrystal and the perfect crystal, in our DFT code (40 atoms): 567 s on 16 vCPUs (Intel Xeon).", "PBEsol single point of the cleaved cell, in our DFT code (40 atoms): 286 s on 16 vCPUs (Intel Xeon).", "RPBE relaxation of the bulk, in our DFT code (1 atoms): 11 s on 16 vCPUs (AMD EPYC).", "RPBE single points of the bicrystal and the perfect crystal, in our DFT code (40 atoms): 174 s on 16 vCPUs (AMD EPYC).", "RPBE single point of the cleaved cell, in our DFT code (40 atoms): 386 s on 16 vCPUs (Intel Xeon).", "search for the perfect crystal's weakest flat cut, on the learned potential PET-MAD (21 atoms): 23 s on 8 vCPUs (AMD EPYC).", "r²SCAN relaxation and single point of the cleaved cell, in our DFT code (21 atoms): 303 s on 8 vCPUs (AMD EPYC)."]}